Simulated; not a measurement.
{"formula": "Ba4Cu3Ge20", "space_group": "Pm-3n", "property": "relaxed structure and ground state", "method": {"name": "vdW-DF2", "program": "VASP 6.6.1", "in_general": "The crystal is relaxed with density functional theory in VASP, a plane-wave PAW code, using vdW-DF2, a nonlocal van der Waals functional, with spin. DFT starts from a learned potential's guess (PET-MAD or PET-OMat) where that lies near the starting structure, and from the starting structure too where the guess goes far. A few collinear magnetic orders are tried wherever a moment survives, and the relaxation keeps the starting symmetry unless such an order lowers it. All this is at 0 K, for perfectly ordered crystals, without zero-point energy, spin–orbit coupling or a Hubbard U. VASP gives the energies, forces and stresses, and our own optimiser moves the atoms and the cell, with the stress corrected for the finite cutoff."}, "values": {"volume_Å3_per_atom": 26.06, "density_g_per_cm3": 5.17, "formation_energy_eV_per_atom": -0.271, "band_gap_eV": 0.0, "magnetic_order": "none"}, "structure": {"cell": {"a": 11.206}, "sites": [["Ba", "2a", 0, 0, 0], ["Ba", "6c", 0.25, 0, 0.5], ["Cu", "6d", 0.25, 0.5, 0], ["Ge", "16i", 0.183, 0.183, 0.183], ["Ge", "24k", 0, 0.1188, 0.3177]], "relaxed_in": "vdW-DF2", "starting_structure": "a measured one from the Crystallography Open Database", "before_relaxation": {"space_group": "Pm-3n", "cell": {"a": 10.676}, "sites": [["Ba", "2a", 0, 0, 0], ["Ba", "6c", 0.25, 0, 0.5], ["Cu", "6d", 0.25, 0.5, 0], ["Ge", "16i", 0.1832, 0.1832, 0.1832], ["Ge", "24k", 0, 0.1194, 0.3148]]}}, "measured": ["Measured at an unlisted temperature: a = 10.676 Å (Johnsen et al., Chemistry of Materials 18, 4633, 2006; COD 4002394). The relaxed volume is 15.6% larger. In the measured cell, the relaxed fractional coordinates put every atom within 0.04 Å of its measured place."], "notes_on_the_results": {"notes": ["Relaxed Ba₄Cu₃Ge₂₀: space group Pm-3n, 54 atoms in the primitive cell, 26.06 Å³ per atom, 5.17 g/cm³", "Neighbours: Ba1 has 20 Ge (8 at 3.55 and 12 at 3.80 Å). Ba2 has 16 Ge (8 at 3.71 and 8 at 4.17 Å) and 4 Cu at 3.96 Å [4 more Ge at 4.34 Å]. Cu has 4 Ge at 2.52 Å and 4 Ba at 3.96 Å. Ge1 has 4 Ge (1 at 2.60 and 3 at 2.65 Å), 4 Ba (1 at 3.55 and 3 at 4.17 Å) and 3 Cu at 4.17 Å [6 more Ge at 4.10 to 4.19 Å]. Ge2 has 1 Cu at 2.52 Å, 3 Ge (2 at 2.65 and 1 at 2.66 Å) and 3 Ba (2 at 3.71 and 1 at 3.80 Å) [1 more Ba at 4.34 Å].", "Formation energy: −0.271 eV per atom, from bcc Ba (space group Im-3m), fcc Cu (space group Fm-3m) and Ge (space group Fd-3m).", "Magnetism: no moments survive from a start with parallel spins.", "Band gap (vdW-DF2): none, so it is a metal. Its Fermi level lies about 0.2 eV below a gap of about 0.3 eV, with 2 holes between them for every 54 atoms. The density of states at the Fermi level, averaged over about 0.1 eV, is 0.35 per eV per atom."]}, "run_times": {"this_calculation": ["The learned potential PET-MAD, first guess at the structure, which DFT may not use (54 atoms): 14 s on 4 vCPUs (AMD EPYC).", "VASP, vdW-DF2 single point, 2 runs (54 atoms): 6.6 min (4 k-points, spin-polarised, light settings) and 16 min (32 k-points) on 32 vCPUs.", "The learned potential PET-OMat, finite-difference Hessian to precondition DFT's relaxation (54 atoms): 11 s on 4 vCPUs (AMD EPYC).", "VASP, vdW-DF2 relaxation (54 atoms, 3×3×3 k-mesh, 10 steps): 86 min on 32 vCPUs (AMD EPYC).", "VASP, vdW-DF2 single point with band energies (54 atoms, 32 k-points, bands at 26 k-points): 61 min on 32 vCPUs (AMD EPYC).", "Together these used 91 vCPU-hours."]}}